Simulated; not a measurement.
{"material": "amorphous SiO₂/largely crystalline HfO₂ with an oxide layer of 75% Pb and 25% Sm", "family": "dipole layers between amorphous silica and largely crystalline hafnia", "design": {"dopant": "Pb", "codopant": "Sm", "share": 25}, "added_cations_1e14_per_cm2": {"Pb": 5.44, "Sm": 1.81}, "method": "Learned potentials made this structure. NEP89 quenched the two films, and PET-MAD relaxed them, and then, with every mass set to 25 u, melted the middle of the stack at 5000 K, held it at 3200 K for 4.5 ps, cooled it to 1400 K in 9 ps and then to 100 K, and relaxed it. r²SCAN in our DFT code at 500 eV (PAW, Γ point, dipole correction) then relaxed it for up to 12 steps, towards 0.12 eV/Å. Atoms tagged 0 stayed where the potentials put them, and those tagged 2 moved as one body. The undoped stacks' and crystalline oxides' values were calculated beforehand in our DFT code, with the same PAW files. A threshold shift is the vacuum step of a blank, which is the same stack with a layer of HfO₂, less this stack's. The learned potential is poor for open 4f shells, so it melted Y in place of Sm, and only the DFT relaxation tells the two apart. There Sm is trivalent, with its 4f electrons held in the core, so their levels are left out of the gap.", "check_against_measurements": "This method missed its check: for six elements, differences between mean shifts were 0.32 V off, where 0.25 was allowed and predicting no change gives 0.44. That supports a large change's direction, and not its size. The other quantities are unchecked. No measured shift was compared for Pb. No measured shift was compared for Sm.", "limits": "There is no silicon channel, gate metal or fixed charge, and the layer was put at the interface by hand. The potentials have no explicit long-range electrostatics. PET-MAD's energies favour large dipoles more than r²SCAN's do, so it probably exaggerates differences between layers. The slab's free faces can set its gap. The melt's height is fixed by an assumed volume for each oxide, which the added thickness mostly repeats.", "note": "This is one small glass. Its step scatters from glass to glass by 0.6 to 1.2 V, depending on the layer, so only the mean of many is a prediction. A state's shares are as our DFT code divides it among the atoms, and another division would give other shares.", "caution": "Some of these results are doubtful; see the notes after them.", "zero_of_the_shifts": "The blank only adds HfO₂ to HfO₂, which should shift nothing, yet its vacuum step lies 0.26 ± 0.05 V from that of the stack with no layer, for an unknown cause. So the zero of these shifts is unsure by about that much, and those from the blank were mostly more negative than the measured ones.", "threshold_shift_of_all_cells_V": {"mean": -0.701, "standard_error": 0.072, "cells": 126, "mean_from_the_stack_with_no_layer": -0.436}, "r2SCAN": {"vacuum_step_hafnia_less_silica_eV": -1.243, "slab_gap_eV": 3.863, "highest_filled_state_shares": {"O": 0.94, "Si": 0.0, "Hf": 0.05, "Sm": 0.0, "Pb": 0.01}, "lowest_empty_state_shares": {"O": 0.41, "Si": 0.01, "Hf": 0.13, "Sm": 0.04, "Pb": 0.4}, "threshold_shift_V": -0.401, "largest_force_left_eV_per_angstrom": 0.108, "dopants": {"Pb": {"effective_coordination_number": 3.18, "oxygen_bond_angstrom": 2.3, "share_of_its_oxygens_on_Si": 0.44, "share_of_its_oxygens_on_Hf": 0.69}, "Sm": {"effective_coordination_number": 4.64, "oxygen_bond_angstrom": 2.298, "share_of_its_oxygens_on_Si": 0.33, "share_of_its_oxygens_on_Hf": 0.67}}, "Si_O_Si_bridges": 43, "oxygens_on_one_Si": 11, "O_O_bonds": 0}, "structure_from_the_learned_potentials": {"cell_angstrom": [10.5, 10.5, 30.0], "elements": "O O O O O O Si Si Si O O O Si O Si Si Si Si O O O O O Si O O O Si O O Si O O O Si O O O Si O O Si O O O O O Si Si O Si O O O O O Si O O Si O Si O Si Si Si O O Si O O O O Hf Hf O Hf Hf O O Hf O O O Hf O O O O O O O Hf O Hf O O O O O Hf Hf O O O Hf Hf Hf O Hf O Hf O O O Hf O Hf O O O O O Hf O O O O O Hf O O Hf O Hf O O O Hf O O Hf Hf O O Sm O O O Sm Pb O Pb Pb O O Pb O O Pb Pb", "tags": "11001100000011010001100001110101101101101100000100001011100001010101011112222112122221212122212121222122211211112112121221211112221211111111221211111111111111111", "positions_angstrom": [[7.005, 7.777, 15.619], [1.822, 3.047, 11.662], [2.245, 6.961, 6.218], [9.739, 0.756, 5.432], [10.008, 3.288, 10.186], [5.852, 9.21, 12.256], [4.377, 3.445, 7.0], [8.325, 4.834, 6.78], [2.793, 5.748, 7.147], [3.972, 4.904, 6.368], [1.731, 2.239, 9.07], [9.006, 8.667, 5.76], [4.17, 9.5, 11.523], [2.681, 10.092, 10.965], [6.05, 4.673, 9.008], [7.209, 10.068, 11.818], [5.438, 9.182, 6.836], [8.047, 7.608, 6.557], [8.058, 1.578, 7.203], [0.406, 1.025, 11.176], [4.171, 8.085, 10.648], [2.16, 9.079, 7.969], [0.265, 2.458, 7.008], [9.608, 6.411, 8.791], [4.755, 3.789, 8.56], [7.256, 4.019, 9.988], [4.786, 6.223, 13.168], [1.135, 10.07, 11.278], [3.973, 8.956, 6.161], [9.29, 8.248, 16.354], [6.451, 1.424, 7.08], [8.522, 4.155, 12.185], [3.147, 5.789, 11.096], [10.213, 9.863, 7.639], [8.396, 6.932, 15.93], [2.253, 7.12, 13.273], [1.187, 9.284, 5.562], [5.497, 5.967, 9.794], [1.914, 3.199, 13.31], [9.506, 5.06, 7.893], [9.268, 5.848, 10.277], [3.282, 5.933, 12.748], [5.422, 9.258, 8.479], [1.712, 4.614, 7.619], [3.032, 2.526, 6.886], [6.487, 8.022, 6.43], [5.645, 2.652, 6.368], [3.986, 6.628, 9.975], [9.346, 2.083, 6.342], [3.34, 6.514, 8.459], [2.411, 8.58, 6.433], [6.914, 4.845, 7.627], [7.35, 1.126, 12.318], [8.411, 7.38, 8.166], [0.381, 9.254, 10.122], [8.413, 9.309, 12.578], [0.885, 2.434, 10.498], [0.404, 7.352, 8.562], [8.251, 6.157, 5.843], [1.647, 2.975, 7.641], [6.047, 0.08, 6.277], [2.202, 8.703, 13.597], [5.942, 1.275, 8.613], [8.798, 4.304, 10.611], [10.173, 9.781, 6.018], [5.899, 10.43, 9.483], [8.738, 3.546, 5.859], [7.307, 10.021, 10.179], [0.667, 8.96, 8.583], [0.406, 3.487, 13.869], [0.952, 9.398, 12.761], [3.615, 9.431, 13.141], [2.046, 4.094, 20.881], [2.016, 4.472, 23.036], [9.013, 4.466, 23.042], [0.264, 0.33, 22.744], [0.269, 7.055, 24.137], [7.092, 8.1, 20.416], [5.549, 9.539, 20.84], [7.267, 5.581, 22.757], [8.971, 0.152, 19.298], [7.267, 0.332, 22.751], [5.518, 5.912, 24.568], [0.248, 3.052, 22.553], [3.765, 1.802, 24.137], [8.954, 6.134, 14.615], [2.014, 0.662, 24.554], [0.217, 1.251, 19.066], [5.513, 3.1, 24.521], [0.567, 9.268, 18.792], [2.024, 8.355, 24.5], [3.783, 8.304, 22.549], [0.26, 1.804, 24.136], [5.448, 1.666, 20.713], [3.774, 7.058, 24.136], [10.22, 6.729, 19.152], [9.02, 8.353, 24.514], [2.096, 9.129, 15.152], [2.02, 5.916, 24.56], [2.007, 3.102, 24.503], [5.519, 9.717, 23.032], [0.502, 8.018, 20.414], [9.016, 0.657, 24.562], [3.768, 0.332, 22.742], [5.524, 8.354, 24.512], [7.225, 2.706, 20.46], [5.387, 0.279, 19.092], [5.519, 4.466, 23.045], [2.056, 1.623, 20.648], [3.719, 2.83, 20.528], [0.008, 3.726, 18.565], [9.042, 4.197, 14.185], [5.51, 0.657, 24.56], [8.992, 1.64, 20.74], [3.687, 9.462, 18.886], [7.263, 1.804, 24.144], [7.218, 1.189, 19.03], [9.015, 9.716, 23.035], [7.393, 3.809, 18.801], [9.022, 5.91, 24.566], [3.773, 3.053, 22.556], [7.404, 0.432, 15.101], [3.771, 5.579, 22.752], [2.095, 0.312, 19.093], [7.098, 3.563, 14.258], [7.587, 6.349, 19.735], [3.828, 1.632, 18.807], [9.006, 3.1, 24.52], [7.261, 3.05, 22.559], [2.017, 9.721, 23.029], [9.014, 9.162, 20.782], [0.265, 5.578, 22.751], [7.378, 9.641, 16.562], [8.998, 0.359, 17.256], [0.306, 2.873, 20.443], [9.131, 4.236, 20.864], [5.506, 10.46, 16.976], [9.084, 3.086, 15.873], [3.684, 8.213, 20.479], [5.282, 7.088, 20.276], [0.263, 8.303, 22.551], [7.271, 7.057, 24.143], [9.025, 5.142, 18.894], [7.273, 8.302, 22.554], [8.36, 5.819, 17.086], [3.332, 0.405, 15.503], [5.409, 4.191, 20.794], [1.997, 9.518, 20.928], [7.272, 9.187, 18.705], [0.041, 2.018, 17.021], [6.948, 2.494, 16.248], [4.904, 0.258, 10.702], [5.663, 5.394, 18.871], [6.743, 7.192, 13.06], [1.93, 0.822, 17.043], [2.608, 1.971, 14.141], [6.162, 3.022, 12.346], [2.809, 4.551, 13.456], [2.197, 7.008, 20.195], [9.189, 0.519, 13.715], [0.843, 7.784, 17.082]]}, "structure_after_r2SCAN": {"cell_angstrom": [10.5, 10.5, 30.0], "elements": "O O O O O O Si Si Si O O O Si O Si Si Si Si O O O O O Si O O O Si O O Si O O O Si O O O Si O O Si O O O O O Si Si O Si O O O O O Si O O Si O Si O Si Si Si O O Si O O O O Hf Hf O Hf Hf O O Hf O O O Hf O O O O O O O Hf O Hf O O O O O Hf Hf O O O Hf Hf Hf O Hf O Hf O O O Hf O Hf O O O O O Hf O O O O O Hf O O Hf O Hf O O O Hf O O Hf Hf O O Sm O O O Sm Pb O Pb Pb O O Pb O O Pb Pb", "tags": "11001100000011010001100001110101101101101100000100001011100001010101011112222112122221212122212121222122211211112112121221211112221211111111221211111111111111111", "positions_angstrom": [[6.823, 7.833, 15.306], [1.588, 3.146, 11.688], [2.245, 6.961, 6.218], [9.739, 0.756, 5.432], [9.958, 3.253, 9.997], [5.75, 9.255, 12.256], [4.377, 3.445, 7.0], [8.325, 4.834, 6.78], [2.793, 5.748, 7.147], [3.972, 4.904, 6.368], [1.731, 2.239, 9.07], [9.006, 8.667, 5.76], [4.098, 9.498, 11.503], [2.613, 10.085, 10.936], [6.05, 4.673, 9.008], [7.123, 10.086, 11.82], [5.438, 9.182, 6.836], [8.047, 7.608, 6.557], [8.058, 1.578, 7.203], [0.35, 1.041, 11.124], [4.13, 8.07, 10.642], [2.16, 9.079, 7.969], [0.265, 2.458, 7.008], [9.608, 6.411, 8.791], [4.755, 3.789, 8.56], [7.236, 4.015, 9.996], [4.612, 6.326, 13.247], [1.066, 10.091, 11.251], [3.973, 8.956, 6.161], [9.085, 8.301, 16.126], [6.451, 1.424, 7.08], [8.663, 4.032, 12.112], [3.155, 5.731, 11.07], [10.213, 9.863, 7.639], [8.188, 6.994, 15.713], [2.059, 7.114, 13.08], [1.187, 9.284, 5.562], [5.499, 5.969, 9.796], [1.805, 3.216, 13.336], [9.506, 5.06, 7.893], [9.261, 5.832, 10.266], [3.166, 5.94, 12.721], [5.422, 9.258, 8.479], [1.712, 4.614, 7.619], [3.032, 2.526, 6.886], [6.487, 8.022, 6.43], [5.645, 2.652, 6.368], [3.975, 6.61, 9.972], [9.346, 2.083, 6.342], [3.34, 6.514, 8.459], [2.411, 8.58, 6.433], [6.914, 4.845, 7.627], [7.264, 1.168, 12.234], [8.411, 7.38, 8.166], [0.326, 9.253, 10.107], [8.316, 9.347, 12.606], [0.817, 2.45, 10.453], [0.404, 7.352, 8.562], [8.251, 6.157, 5.843], [1.647, 2.975, 7.641], [6.047, 0.08, 6.277], [2.067, 8.664, 13.515], [5.942, 1.275, 8.613], [8.812, 4.272, 10.546], [10.173, 9.781, 6.018], [5.86, 10.432, 9.481], [8.738, 3.546, 5.859], [7.248, 9.997, 10.19], [0.667, 8.96, 8.583], [0.353, 3.421, 14.111], [0.844, 9.451, 12.734], [3.5, 9.392, 13.106], [1.888, 4.112, 20.591], [1.852, 4.461, 22.739], [8.849, 4.455, 22.745], [0.1, 0.32, 22.448], [0.105, 7.045, 23.841], [6.941, 8.104, 20.112], [5.387, 9.525, 20.566], [7.103, 5.57, 22.461], [8.856, 0.174, 18.985], [7.103, 0.321, 22.454], [5.354, 5.901, 24.272], [0.084, 3.042, 22.257], [3.601, 1.792, 23.84], [8.818, 6.172, 14.448], [1.85, 0.652, 24.258], [0.075, 1.318, 18.749], [5.348, 3.089, 24.225], [0.353, 9.309, 18.524], [1.86, 8.345, 24.204], [3.619, 8.294, 22.252], [0.096, 1.793, 23.84], [5.286, 1.664, 20.448], [3.61, 7.047, 23.84], [9.988, 6.769, 18.895], [8.856, 8.342, 24.218], [1.982, 8.993, 15.085], [1.856, 5.905, 24.264], [1.843, 3.091, 24.207], [5.355, 9.706, 22.736], [0.314, 8.043, 20.135], [8.852, 0.647, 24.265], [3.604, 0.321, 22.446], [5.36, 8.343, 24.215], [7.071, 2.698, 20.165], [5.222, 0.285, 18.855], [5.354, 4.456, 22.748], [1.902, 1.642, 20.367], [3.563, 2.856, 20.232], [-0.128, 3.81, 18.284], [8.903, 4.228, 14.092], [5.346, 0.646, 24.263], [8.845, 1.644, 20.433], [3.516, 9.483, 18.609], [7.099, 1.793, 23.847], [7.057, 1.181, 18.74], [8.851, 9.706, 22.738], [7.234, 3.796, 18.498], [8.858, 5.899, 24.269], [3.609, 3.042, 22.259], [7.17, 0.55, 14.904], [3.607, 5.569, 22.456], [1.918, 0.322, 18.817], [6.916, 3.722, 14.018], [7.406, 6.31, 19.558], [3.682, 1.65, 18.528], [8.842, 3.09, 24.223], [7.097, 3.04, 22.262], [1.853, 9.711, 22.732], [8.851, 9.194, 20.501], [0.101, 5.567, 22.455], [7.242, 9.689, 16.315], [8.87, 0.386, 16.949], [0.156, 2.903, 20.139], [8.961, 4.233, 20.57], [5.347, 10.451, 16.75], [8.725, 3.182, 15.775], [3.506, 8.206, 20.172], [5.105, 7.15, 19.787], [0.099, 8.292, 22.255], [7.107, 7.047, 23.847], [8.84, 5.159, 18.636], [7.109, 8.291, 22.257], [8.043, 5.911, 16.886], [3.372, 0.306, 15.374], [5.25, 4.198, 20.497], [1.822, 9.524, 20.638], [7.147, 9.187, 18.412], [-0.036, 2.131, 16.641], [6.619, 2.604, 16.015], [4.823, 0.262, 10.663], [5.504, 5.375, 18.515], [6.595, 7.147, 12.911], [1.801, 0.762, 16.802], [2.606, 1.976, 14.012], [5.989, 2.985, 12.189], [2.672, 4.589, 13.463], [2.003, 7.034, 19.862], [9.073, 0.585, 13.683], [0.66, 7.774, 16.837]]}, "notes_on_the_results": {"known_limit": "Where our DFT code holds a lanthanide's 4f shell in the core, it uses pslibrary's PAW files with an added f projector. That projector was set by agreement with VASP, so a repeat in VASP isn't wholly independent. "}, "run_times": ["melt and quench of 2 cells with the learned potential PET-MAD, 64 runs (161 atoms): 2,015 to 6,331 s each on 4 vCPUs (AMD EPYC, Intel Xeon).", "r²SCAN relaxation in our DFT code, 127 runs (161 atoms): 126 to 974 s each on 16 vCPUs (AMD EPYC, Intel Xeon).", "HSE06 single point in our DFT code, 4 runs (161 atoms): 677 to 1,255 s each on 16 vCPUs (AMD EPYC, Intel Xeon)."]}